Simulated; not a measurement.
{"formula": "FeOF", "space_group": "Pmn2_1", "property": "electronic permittivity and Born charges", "method": {"name": "HSE06 perturbation theory, with the ions held, on the structure from r²SCAN+U (U = 2.5 eV on Fe), in its magnetic order", "program": "dft", "known_error": "In our tests of HSE06 on 15 magnetic insulators, beside four in which it gave no value or didn't finish, the electronic permittivity was typically 6% from the measured one, and no crystal's mean error was much over 10%, except in two compounds of Eu, whose values were 20 and 51% too high."}, "notes": ["The indices and the reflectance, at normal incidence, hold well below the gap and above the vibrations, and the polarisability is by Clausius and Mossotti's relation. A single permittivity is a mean over directions, and the single index and the reflectance follow from the mean electronic permittivity. The principal indices are listed lowest first, and the birefringence is their spread.", "Tensors have x along a and y in the plane of a and b, and a Born tensor is that of the atom at its site's listed position, with a row for each direction of the field.", "The structure's stability wasn't tested in HSE06.", "The remaining notes are on the crystal's structure and ground state.", "A non-collinear magnetic order, of which none was calculated, may be lower.", "In our tests on oxides, the gap in r²SCAN with a U missed measured ones by 0.5 eV on average, and was about as often too wide as too narrow.", "r²SCAN+U can choose the wrong magnetic order, or give one to a crystal that really has none."], "values": {"electronic_permittivity": 4.19, "refractive_index": 2.05, "principal_refractive_indices": [1.843, 2.138, 2.143], "birefringence": 0.3, "reflectance_below_the_gap": 0.118, "electronic_polarisability_Å3_per_formula_unit": 4.08, "electronic_permittivity_tensor": [[4.57, 0, 0], [0, 3.4, 0], [0, 0, 4.59]], "born_charges_e": [{"site": "Fe", "mean": 3.74, "tensor": [[4.27, 0, 0], [0, 3.1, -0.36], [0, -0.56, 3.84]]}, {"site": "O", "mean": -2.26, "tensor": [[-2.82, 0, 0], [0, -1.43, 0.59], [0, 1.13, -2.52]]}, {"site": "F", "mean": -1.48, "tensor": [[-1.46, 0, 0], [0, -1.67, 0.78], [0, 0.64, -1.32]]}]}, "structure": {"cell": {"a": 3.044, "b": 4.641, "c": 4.695}, "sites": [["Fe", "2a", 0, 0.2078, 0], ["O", "2a", 0, 0.9474, 0.3061], ["F", "2a", 0, 0.5494, 0.7]], "relaxed_in": "r²SCAN+U (U = 2.5 eV on Fe)", "starting_structure": "a calculated one from the Materials Project"}, "ground_state": {"method": "r²SCAN+U", "program": "dft", "energy_above_hull_meV_per_atom": 7, "magnetic_order": "antiferromagnetic"}, "run_times": {"this_property": ["HSE06 single point (6 atoms, 72 k-points, spin-polarised): 16 s on 16 vCPUs (AMD EPYC).", "HSE06 DFPT permittivity and Born charges with their ground state (6 atoms, 72 k-points, further k-points of its own for the field's response, spin-polarised): 1.9 min on 16 vCPUs (AMD EPYC).", "Together these used 35 vCPU-minutes."]}}